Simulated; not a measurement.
{"formula": "Ba2SrAlO", "space_group": "P4/mmm", "property": "orbital make-up of the electronic states", "method": {"name": "r²SCAN+rVV10, with Löwdin's projections of the states", "program": "our DFT code", "known_error": "In our tests on 61 crystals, our DFT code and VASP agreed within 0.05 eV on a centre and 1 point on a share nine times in ten, but another choice of orbitals often changes a share by 10 to 60% of itself, and typically moves a centre by 0.1 eV, or by 0.3 for an early metal's d and 0.7 for a metal's p."}, "notes": ["Our DFT code projects the states on free atoms' orbitals, made orthogonal by Löwdin's method, and our own script averages over energy, so counts and shares are approximate.", "A shell's centre is the mean energy of the middle 80% of its filled states, over all its element's atoms, and its marks are the means around their 10% and 90% points. Its count includes its share of the bonds, so a formally empty shell has one too.", "What a shell has below the lowest energy that is counted, as in the 2s bands of N, O and F, is left out, so its count can be short.", "Energies are from the Fermi level, and states are counted down to −12 eV, or −17 for Ba 5p. A shell may have gaps between its marks, so its centre is a mean and needn't be a level. Weight in a distant band can pull a mark far out, and the centre too.", "Densities of states are of both spins, and are converged to about 5%, except beside narrow peaks and in dips. Those at the Fermi level are averaged over about 0.1 eV, so beside a steep edge they take in its tail.", "The rest of the states lies in shells that aren't named, such as most elements' outer s, or in no orbital, as between the atoms. Most metals' empty p shells aren't projected on, so their neighbours' counts and shares take in part of that weight.", "The empty d shells of Ba and Sr are projected on for the shares, and not for the counts.", "The d shells of Ba and Sr are wide enough to take in part of the neighbours' states, so their weight at the Fermi level can be too high.", "These states are calculated without spin–orbit coupling, which would split Ba 5p.", "The remaining notes are on the crystal's structure and ground state.", "r²SCAN+rVV10 can give a metal moments that are too large, or that the real one lacks, and can choose the wrong order."], "structure": {"cell": {"a": 5.519, "c": 5.034}, "sites": [["Ba", "2e", 0, 0.5, 0.5], ["Sr", "1a", 0, 0, 0], ["Al", "1c", 0.5, 0.5, 0], ["O", "1b", 0, 0, 0.5]], "relaxed_in": "r²SCAN+rVV10", "starting_structure": "a calculated one from the Alexandria database"}, "values": {"filled_shells": {"Ba 5p": {"electrons_per_atom": 5.9, "centre_eV": -13.89, "lower_mark_eV": -14.3, "upper_mark_eV": -13.6}, "Al 3p": {"electrons_per_atom": 3.3, "centre_eV": -0.71, "lower_mark_eV": -1.4, "upper_mark_eV": -0.2}, "O 2p": {"electrons_per_atom": 5.4, "centre_eV": -3.79, "lower_mark_eV": -4.4, "upper_mark_eV": -3.2}}, "states_at_the_fermi_level_per_eV_per_atom": 0.35, "mean_states_per_eV_per_atom_in_ranges_from_the_fermi_level": {"−1.5 to 0 eV": 0.63, "−0.3 to 0 eV": 0.66, "0 to 0.3 eV": 0.31, "0 to 1.5 eV": 0.46}, "shares_at_the_fermi_level_percent": {"Al 3p": 40, "Ba 5d": 37, "Sr 4d": 14, "the rest": 8}, "states_at_the_fermi_level_per_eV_per_atom_of_its_element": {"Ba 5d": 0.33, "Sr 4d": 0.25, "Al 3p": 0.72, "O 2p": 0.003}}, "ground_state": {"method": "r²SCAN+rVV10", "program": "our DFT code", "energy_above_hull_meV_per_atom": 65, "magnetic_order": "antiferromagnetic"}, "notes_on_the_results": {"notes": ["Within 1.5 eV of the Fermi level the density of states, per eV and atom and averaged over about 0.1 eV, is highest (0.88) at −0.50 eV. It stays above half of that from −1.38 to −0.08 eV. Within 1.5 eV of the Fermi level it is lowest (0.27) at the lower end of that range."]}, "run_times": {"this_property": ["Our DFT code, r²SCAN+rVV10 single point with density of states, 2 runs (10 atoms, 196 k-points, 1,008-point k-mesh for the density of states, spin-polarised): 39 s each on 16 vCPUs (Intel Xeon).", "Of these, the runs added for the analysis of the shells (methods run: r²SCAN+rVV10) used 10 vCPU-minutes.", "Of these, the runs added for the analysis of the Fermi level (methods run: r²SCAN+rVV10) used 10 vCPU-minutes.", "A calculation may also rest on runs that weren't added for it."]}}